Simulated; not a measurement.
{"material": "amorphous Al₀.₉Si₀.₁O₁.₅₅ on 4H-SiC", "family": "amorphous insulators on GaN and silicon carbide", "design": {"channel": "4H-SiC", "host": "Al", "guest": "Si", "share": 0.1, "nitrogen": 0}, "what": "one periodic stack of amorphous Al₀.₉Si₀.₁O₁.₅₅ and 4H-SiC(0001), with two interfaces", "formula": "Al40C120H24O80Si124", "method": "Quenched from the melt with the learned potential PET-MAD, and partly relaxed in r²SCAN with the channel's inner planes held. The barriers use this stack's line-up, HSE06 edges for the channel, and dielectric-dependent PBE0 edges for the vibrating glass. The channel is two mirrored halves, whose backs are capped with hydrogen and face each other across a gap.", "check_against_measurements": {"summary": "Barriers for holes were compared with 18 photoemission values from three groups, mostly of simple oxides on GaN. A change of insulator within one group's values was 0.63 eV off, against 1.03 eV for predicting no change, but among the metal oxides alone it was hardly better than predicting no change. Barriers for electrons failed the same check (1.6 eV off, no better than no change), and oxynitrides, the interface's own dipole and the other properties are unchecked.", "properties": {"barrier for holes": {"bar": "missed, with an error in a change of 0.63 eV, where 0.5 was allowed and predicting no change gives 1.03", "least_change_taken_as_resolved": "0.65 eV"}}, "failed": {"barrier for electrons": "an error in a change of 1.63 eV, against a bar of 0.50 and 1.60 for predicting no change"}}, "known_limit": "Against 12 measured cases on GaN and SiC, ten of this method's conduction edges were within about 0.8 eV, as often high as low. MgO's was about 3 eV too low, and that of an oxide of Al and Ti 1.5 eV too high. So a change in the barrier for electrons between insulators was no better than predicting none.", "caveats": ["By our own rule, a cell is partly crystallised if its cations' strongest Bragg peak is over half a perfect crystal's. Glassy ones have 0.15 to 0.4 of it, and some lie between.", "The hybrid's gaps of these glasses can miss those of real films by about 2 eV either way. Silica's is 9.9 eV against a measured 8.9 (Afanas'ev and Stesmans, 2000), and MgO's barriers on GaN are 2.3 eV for holes and 0.1 for electrons, against a measured 1.2 and 2.8 (Supardan and colleagues, 2019)."], "against_photoemission": "This very pair wasn't compared. In the check's Al₂O₃ on 4H-SiC, the insulator's conduction edge over the channel's valence edge is 0.82 eV below one group's measured value, and the barrier for holes is 0.71 eV above one group's measured value. This design may miss by another amount.", "quench_ps": 13.8, "partly_crystallised": false, "strongest_bragg_peak_of_the_cations": 0.163, "barriers_ev": {"electrons": 1.392, "holes": 2.971}, "r2scan_gap_at_one_k_point_ev": 2.728, "largest_force_left_ev_angstrom": 0.13, "structure_from_learned_potential": {"lattice_angstrom": [[9.228, 5.328, 0.0], [-9.228, 5.328, 0.0], [0.0, 0.0, 44.549]], "sites_fractional": [["Si", 0.9991, 0.5002, 0.6153], ["Si", 0.1678, 0.8427, 0.6151], ["Si", 0.9994, 0.0035, 0.6166], ["Si", 0.1685, 0.3406, 0.6168], ["Si", 0.337, 0.6691, 0.6166], ["Si", 0.3417, 0.1758, 0.6145], ["Si", 0.5054, 0.5065, 0.6148], ["Si", 0.6672, 0.8372, 0.6164], ["Si", 0.4976, 0.0009, 0.6138], ["Si", 0.6705, 0.34, 0.6158], ["Si", 0.834, 0.672, 0.6144], ["Si", 0.8395, 0.1709, 0.6158], ["C", 0.1681, 0.6712, 0.6032], ["C", 0.3346, 0.0057, 0.6001], ["C", 0.1693, 0.1711, 0.6031], ["C", 0.3364, 0.5031, 0.6016], ["C", 0.5016, 0.836, 0.6013], ["C", 0.5053, 0.3399, 0.6006], ["C", 0.6687, 0.673, 0.6009], ["C", 0.8337, 0.0025, 0.6016], ["C", 0.6691, 0.1706, 0.6027], ["C", 0.8352, 0.5046, 0.6011], ["C", 0.0002, 0.8379, 0.6011], ["C", 0.0021, 0.3371, 0.6006], ["Si", 0.1669, 0.6673, 0.5595], ["Si", 0.3332, 0.0009, 0.5582], ["Si", 0.1668, 0.1674, 0.5595], ["Si", 0.3336, 0.5004, 0.5591], ["Si", 0.5004, 0.8334, 0.5588], ["Si", 0.5009, 0.3344, 0.5584], ["Si", 0.6668, 0.668, 0.5586], ["Si", 0.8332, 0.0001, 0.559], ["Si", 0.6674, 0.1676, 0.5592], ["Si", 0.8335, 0.5005, 0.5586], ["Si", 0.9999, 0.8342, 0.5587], ["Si", 0.0004, 0.3339, 0.5587], ["C", 0.1667, 0.5, 0.5446], ["C", 0.3333, 0.8333, 0.5446], ["C", 0.1667, 1.0, 0.5446], ["C", 0.3333, 0.3333, 0.5446], ["C", 0.5, 0.6667, 0.5446], ["C", 0.5, 0.1667, 0.5446], ["C", 0.6667, 0.5, 0.5446], ["C", 0.8333, 0.8333, 0.5446], ["C", 0.6667, 1.0, 0.5446], ["C", 0.8333, 0.3333, 0.5446], ["C", 0.0, 0.6667, 0.5446], ["C", 0.0, 0.1667, 0.5446], ["Si", 0.1667, 0.5, 0.5021], ["Si", 0.3333, 0.8333, 0.5021], ["Si", 0.1667, 1.0, 0.5021], ["Si", 0.3333, 0.3333, 0.5021], ["Si", 0.5, 0.6667, 0.5021], ["Si", 0.5, 0.1667, 0.5021], ["Si", 0.6667, 0.5, 0.5021], ["Si", 0.8333, 0.8333, 0.5021], ["Si", 0.6667, 1.0, 0.5021], ["Si", 0.8333, 0.3333, 0.5021], ["Si", 0.0, 0.6667, 0.5021], ["Si", 0.0, 0.1667, 0.5021], ["C", 0.1667, 0.6667, 0.488], ["C", 0.3333, 0.0, 0.488], ["C", 0.1667, 0.1667, 0.488], ["C", 0.3333, 0.5, 0.488], ["C", 0.5, 0.8333, 0.488], ["C", 0.5, 0.3333, 0.488], ["C", 0.6667, 0.6667, 0.488], ["C", 0.8333, 0.0, 0.488], ["C", 0.6667, 0.1667, 0.488], ["C", 0.8333, 0.5, 0.488], ["C", 0.0, 0.8333, 0.488], ["C", 0.0, 0.3333, 0.488], ["Si", 0.1667, 0.6667, 0.4456], ["Si", 0.3333, 0.0, 0.4456], ["Si", 0.1667, 0.1667, 0.4456], ["Si", 0.3333, 0.5, 0.4456], ["Si", 0.5, 0.8333, 0.4456], ["Si", 0.5, 0.3333, 0.4456], ["Si", 0.6667, 0.6667, 0.4456], ["Si", 0.8333, 0.0, 0.4456], ["Si", 0.6667, 0.1667, 0.4456], ["Si", 0.8333, 0.5, 0.4456], ["Si", 0.0, 0.8333, 0.4456], ["Si", 0.0, 0.3333, 0.4456], ["C", 1.0, 0.5, 0.4316], ["C", 0.1667, 0.8333, 0.4316], ["C", 0.0, 0.0, 0.4316], ["C", 0.1667, 0.3333, 0.4316], ["C", 0.3333, 0.6667, 0.4316], ["C", 0.3333, 0.1667, 0.4316], ["C", 0.5, 0.5, 0.4316], ["C", 0.6667, 0.8333, 0.4316], ["C", 0.5, 1.0, 0.4316], ["C", 0.6667, 0.3333, 0.4316], ["C", 0.8333, 0.6667, 0.4316], ["C", 0.8333, 0.1667, 0.4316], ["Si", 1.0, 0.5, 0.3891], ["Si", 0.1667, 0.8333, 0.3891], ["Si", 0.0, 0.0, 0.3891], ["Si", 0.1667, 0.3333, 0.3891], ["Si", 0.3333, 0.6667, 0.3891], ["Si", 0.3333, 0.1667, 0.3891], ["Si", 0.5, 0.5, 0.3891], ["Si", 0.6667, 0.8333, 0.3891], ["Si", 0.5, 1.0, 0.3891], ["Si", 0.6667, 0.3333, 0.3891], ["Si", 0.8333, 0.6667, 0.3891], ["Si", 0.8333, 0.1667, 0.3891], ["C", 0.1667, 0.6667, 0.3749], ["C", 0.3333, 0.0, 0.3749], ["C", 0.1667, 0.1667, 0.3749], ["C", 0.3333, 0.5, 0.3749], ["C", 0.5, 0.8333, 0.3749], ["C", 0.5, 0.3333, 0.3749], ["C", 0.6667, 0.6667, 0.3749], ["C", 0.8333, 0.0, 0.3749], ["C", 0.6667, 0.1667, 0.3749], ["C", 0.8333, 0.5, 0.3749], ["C", 0.0, 0.8333, 0.3749], ["C", 0.0, 0.3333, 0.3749], ["H", 0.1667, 0.6667, 0.3509], ["H", 0.3333, 0.0, 0.3509], ["H", 0.1667, 0.1667, 0.3509], ["H", 0.3333, 0.5, 0.3509], ["H", 0.5, 0.8333, 0.3509], ["H", 0.5, 0.3333, 0.3509], ["H", 0.6667, 0.6667, 0.3509], ["H", 0.8333, 0.0, 0.3509], ["H", 0.6667, 0.1667, 0.3509], ["H", 0.8333, 0.5, 0.3509], ["H", 0.0, 0.8333, 0.3509], ["H", 0.0, 0.3333, 0.3509], ["Si", 0.9958, 0.5011, 0.0001], ["Si", 0.1624, 0.8337, 0.9997], ["Si", 0.0015, 0.002, 0.0018], ["Si", 0.1652, 0.336, 0.0008], ["Si", 0.3377, 0.6667, 0.9992], ["Si", 0.33, 0.1651, 0.9993], ["Si", 0.4956, 0.4978, 0.9982], ["Si", 0.6672, 0.8362, 0.0002], ["Si", 0.4961, 0.9973, 0.9996], ["Si", 0.6675, 0.3317, 0.9991], ["Si", 0.8294, 0.6666, 0.0012], ["Si", 0.8317, 0.1665, 0.0007], ["C", 0.1675, 0.6673, 0.0118], ["C", 0.3301, 0.9981, 0.0137], ["C", 0.1659, 0.1688, 0.0147], ["C", 0.3328, 0.5012, 0.0147], ["C", 0.4998, 0.8327, 0.0142], ["C", 0.4995, 0.3324, 0.0124], ["C", 0.6625, 0.6668, 0.0132], ["C", 0.8338, 0.0012, 0.0141], ["C", 0.6643, 0.1637, 0.0139], ["C", 0.8314, 0.5002, 0.0149], ["C", 0.9989, 0.8343, 0.015], ["C", 0.9962, 0.3346, 0.0139], ["Si", 0.167, 0.6669, 0.056], ["Si", 0.3326, 0.9996, 0.0563], ["Si", 0.167, 0.1672, 0.0568], ["Si", 0.3338, 0.5006, 0.0566], ["Si", 0.4998, 0.8328, 0.0566], ["Si", 0.4999, 0.3333, 0.0557], ["Si", 0.6652, 0.6663, 0.0562], ["Si", 0.8333, 0.0002, 0.0569], ["Si", 0.6661, 0.1661, 0.0564], ["Si", 0.8328, 0.4996, 0.0568], ["Si", 0.0003, 0.8337, 0.057], ["Si", 0.999, 0.3338, 0.0566], ["C", 0.1667, 0.5, 0.0705], ["C", 0.3333, 0.8333, 0.0705], ["C", 0.1667, 1.0, 0.0705], ["C", 0.3333, 0.3333, 0.0705], ["C", 0.5, 0.6667, 0.0705], ["C", 0.5, 0.1667, 0.0705], ["C", 0.6667, 0.5, 0.0705], ["C", 0.8333, 0.8333, 0.0705], ["C", 0.6667, 1.0, 0.0705], ["C", 0.8333, 0.3333, 0.0705], ["C", 0.0, 0.6667, 0.0705], ["C", 0.0, 0.1667, 0.0705], ["Si", 0.1667, 0.5, 0.113], ["Si", 0.3333, 0.8333, 0.113], ["Si", 0.1667, 1.0, 0.113], ["Si", 0.3333, 0.3333, 0.113], ["Si", 0.5, 0.6667, 0.113], ["Si", 0.5, 0.1667, 0.113], ["Si", 0.6667, 0.5, 0.113], ["Si", 0.8333, 0.8333, 0.113], ["Si", 0.6667, 1.0, 0.113], ["Si", 0.8333, 0.3333, 0.113], ["Si", 0.0, 0.6667, 0.113], ["Si", 0.0, 0.1667, 0.113], ["C", 0.1667, 0.6667, 0.1272], ["C", 0.3333, 0.0, 0.1272], ["C", 0.1667, 0.1667, 0.1272], ["C", 0.3333, 0.5, 0.1272], ["C", 0.5, 0.8333, 0.1272], ["C", 0.5, 0.3333, 0.1272], ["C", 0.6667, 0.6667, 0.1272], ["C", 0.8333, 0.0, 0.1272], ["C", 0.6667, 0.1667, 0.1272], ["C", 0.8333, 0.5, 0.1272], ["C", 0.0, 0.8333, 0.1272], ["C", 0.0, 0.3333, 0.1272], ["Si", 0.1667, 0.6667, 0.1696], ["Si", 0.3333, 0.0, 0.1696], ["Si", 0.1667, 0.1667, 0.1696], ["Si", 0.3333, 0.5, 0.1696], ["Si", 0.5, 0.8333, 0.1696], ["Si", 0.5, 0.3333, 0.1696], ["Si", 0.6667, 0.6667, 0.1696], ["Si", 0.8333, 0.0, 0.1696], ["Si", 0.6667, 0.1667, 0.1696], ["Si", 0.8333, 0.5, 0.1696], ["Si", 0.0, 0.8333, 0.1696], ["Si", 0.0, 0.3333, 0.1696], ["C", 1.0, 0.5, 0.1836], ["C", 0.1667, 0.8333, 0.1836], ["C", 0.0, 0.0, 0.1836], ["C", 0.1667, 0.3333, 0.1836], ["C", 0.3333, 0.6667, 0.1836], ["C", 0.3333, 0.1667, 0.1836], ["C", 0.5, 0.5, 0.1836], ["C", 0.6667, 0.8333, 0.1836], ["C", 0.5, 1.0, 0.1836], ["C", 0.6667, 0.3333, 0.1836], ["C", 0.8333, 0.6667, 0.1836], ["C", 0.8333, 0.1667, 0.1836], ["Si", 1.0, 0.5, 0.2261], ["Si", 0.1667, 0.8333, 0.2261], ["Si", 0.0, 0.0, 0.2261], ["Si", 0.1667, 0.3333, 0.2261], ["Si", 0.3333, 0.6667, 0.2261], ["Si", 0.3333, 0.1667, 0.2261], ["Si", 0.5, 0.5, 0.2261], ["Si", 0.6667, 0.8333, 0.2261], ["Si", 0.5, 1.0, 0.2261], ["Si", 0.6667, 0.3333, 0.2261], ["Si", 0.8333, 0.6667, 0.2261], ["Si", 0.8333, 0.1667, 0.2261], ["C", 0.1667, 0.6667, 0.2402], ["C", 0.3333, 0.0, 0.2402], ["C", 0.1667, 0.1667, 0.2402], ["C", 0.3333, 0.5, 0.2402], ["C", 0.5, 0.8333, 0.2402], ["C", 0.5, 0.3333, 0.2402], ["C", 0.6667, 0.6667, 0.2402], ["C", 0.8333, 0.0, 0.2402], ["C", 0.6667, 0.1667, 0.2402], ["C", 0.8333, 0.5, 0.2402], ["C", 0.0, 0.8333, 0.2402], ["C", 0.0, 0.3333, 0.2402], ["H", 0.1667, 0.6667, 0.2643], ["H", 0.3333, 0.0, 0.2643], ["H", 0.1667, 0.1667, 0.2643], ["H", 0.3333, 0.5, 0.2643], ["H", 0.5, 0.8333, 0.2643], ["H", 0.5, 0.3333, 0.2643], ["H", 0.6667, 0.6667, 0.2643], ["H", 0.8333, 0.0, 0.2643], ["H", 0.6667, 0.1667, 0.2643], ["H", 0.8333, 0.5, 0.2643], ["H", 0.0, 0.8333, 0.2643], ["H", 0.0, 0.3333, 0.2643], ["O", 0.8236, 0.6791, 0.8078], ["Al", 0.9703, 0.6613, 0.9461], ["O", 0.4138, 0.3101, 0.7059], ["O", 0.3476, 0.4936, 0.7506], ["Al", 0.5497, 0.2062, 0.8385], ["Al", 0.6776, 0.6883, 0.6795], ["O", 0.3, 0.0119, 0.752], ["O", 0.7552, 0.0159, 0.8582], ["O", 0.8112, 0.1019, 0.7535], ["O", 0.3502, 0.6706, 0.6524], ["O", 0.0822, 0.4439, 0.8653], ["Al", 0.2739, 0.9965, 0.7923], ["O", 0.0067, 0.6992, 0.6933], ["Al", 0.061, 0.4159, 0.8016], ["Al", 0.5272, 0.4847, 0.8545], ["O", 0.0005, 0.5462, 0.8037], ["O", 0.6754, 0.3605, 0.6532], ["O", 0.9194, 0.6447, 0.9096], ["Si", 0.2049, 0.4056, 0.8754], ["O", 0.3042, 0.1412, 0.9637], ["Al", 0.2446, 0.3184, 0.7702], ["O", 0.542, 0.8722, 0.9073], ["O", 0.2127, 0.0419, 0.8418], ["O", 0.3622, 0.6695, 0.9609], ["O", 0.9769, 0.2017, 0.7017], ["Al", 0.0254, 0.3549, 0.6764], ["O", 0.9806, 0.5048, 0.9619], ["Al", 0.5065, 0.8448, 0.9442], ["Al", 0.4826, 0.4717, 0.7305], ["Al", 0.3698, 0.9065, 0.7343], ["Al", 0.0527, 0.5942, 0.7183], ["O", 0.9847, 0.994, 0.6534], ["O", 0.0789, 0.3493, 0.7663], ["O", 0.5027, 0.3163, 0.8576], ["O", 0.9493, 0.2537, 0.8204], ["O", 0.8418, 0.1675, 0.9623], ["O", 0.3576, 0.4937, 0.8558], ["Al", 0.5235, 0.3638, 0.6728], ["Al", 0.7702, 0.4829, 0.7337], ["Al", 0.8333, 0.5242, 0.8172], ["O", 0.5041, 0.6103, 0.702], ["O", 0.446, 0.1386, 0.8032], ["O", 0.8616, 0.1731, 0.6522], ["Al", 0.6599, 0.9406, 0.7761], ["Al", 0.1422, 0.9152, 0.8733], ["Al", 0.9006, 0.3977, 0.8726], ["O", 0.5461, 0.5727, 0.818], ["O", 0.2154, 0.2497, 0.8072], ["O", 0.9364, 0.8258, 0.8687], ["O", 0.481, 0.0238, 0.8552], ["O", 0.2235, 0.7118, 0.7506], ["O", 0.5081, 0.7424, 0.7824], ["O", 0.1613, 0.3561, 0.6527], ["O", 0.6932, 0.5188, 0.6975], ["Al", 0.9915, 0.1978, 0.741], ["Al", 0.6837, 0.1312, 0.7331], ["O", 0.9717, 0.0163, 0.8313], ["O", 0.6637, 0.2872, 0.7458], ["Al", 0.1606, 0.004, 0.9446], ["O", 0.4745, 0.4943, 0.9621], ["O", 0.1325, 0.8274, 0.9616], ["O", 0.4049, 0.2991, 0.7606], ["O", 0.7474, 0.2545, 0.8495], ["Al", 0.3309, 0.8514, 0.8406], ["Al", 0.4151, 0.6271, 0.8245], ["O", 0.4865, 0.9753, 0.9637], ["Al", 0.5214, 0.9456, 0.6839], ["Al", 0.0107, 0.8669, 0.6812], ["Al", 0.2773, 0.1412, 0.7281], ["Al", 0.8493, 0.0096, 0.945], ["O", 0.8306, 0.6705, 0.6517], ["O", 0.2609, 0.4449, 0.9091], ["O", 0.4691, 0.9887, 0.6502], ["O", 0.2689, 0.8323, 0.8031], ["O", 0.6903, 0.3249, 0.9635], ["O", 0.1393, 0.2302, 0.8662], ["Al", 0.0884, 0.7114, 0.7798], ["Al", 0.8339, 0.3251, 0.9449], ["O", 0.949, 0.6064, 0.7506], ["Si", 0.148, 0.1496, 0.8357], ["O", 0.6946, 0.0424, 0.6984], ["O", 0.9991, 0.0028, 0.9637], ["O", 0.0766, 0.8801, 0.7874], ["O", 0.4353, 0.0385, 0.7023], ["Al", 0.8504, 0.0301, 0.6796], ["O", 0.157, 0.9914, 0.9074], ["O", 0.878, 0.9994, 0.9084], ["O", 0.1905, 0.7899, 0.8653], ["O", 0.4505, 0.7793, 0.8457], ["O", 0.7743, 0.8577, 0.7831], ["O", 0.377, 0.191, 0.6518], ["O", 0.1674, 0.3524, 0.965], ["O", 0.8544, 0.3336, 0.908], ["Al", 0.3446, 0.6216, 0.6898], ["O", 0.6734, 0.3752, 0.806], ["O", 0.6772, 0.8668, 0.9624], ["O", 0.1556, 0.5164, 0.7007], ["O", 0.5272, 0.5099, 0.6516], ["O", 0.3988, 0.7941, 0.7059], ["O", 0.6746, 0.6105, 0.8768], ["Al", 0.9235, 0.8721, 0.8033], ["O", 0.9739, 0.4776, 0.6523], ["Al", 0.5479, 0.2807, 0.777], ["Al", 0.6618, 0.6597, 0.7865], ["Al", 0.3317, 0.6353, 0.767], ["Si", 0.8409, 0.6526, 0.8796], ["O", 0.8381, 0.8533, 0.6959], ["Al", 0.5642, 0.9269, 0.8708], ["Si", 0.7882, 0.1439, 0.8313], ["O", 0.2529, 0.5499, 0.8027], ["O", 0.1785, 0.0134, 0.698], ["O", 0.8354, 0.6704, 0.9654], ["O", 0.865, 0.5384, 0.8574], ["O", 0.1394, 0.1661, 0.7457], ["O", 0.6723, 0.0497, 0.8068], ["Al", 0.3149, 0.0235, 0.6723], ["Al", 0.8904, 0.9722, 0.8713], ["O", 0.8777, 0.4325, 0.7067], ["Al", 0.8525, 0.5283, 0.6743], ["Al", 0.319, 0.4804, 0.9453], ["O", 0.1707, 0.8793, 0.6512], ["O", 0.6485, 0.5472, 0.7544], ["O", 0.5409, 0.9768, 0.7522], ["O", 0.6668, 0.8338, 0.6541]]}, "structure_after_r2scan": {"lattice_angstrom": [[9.228, 5.328, 0.0], [-9.228, 5.328, 0.0], [0.0, 0.0, 44.549]], "sites_fractional": [["Si", 0.9983, 0.4962, 0.6152], ["Si", 0.1673, 0.8385, 0.6149], ["Si", 0.9994, 0.9995, 0.6164], ["Si", 0.1678, 0.3372, 0.6165], ["Si", 0.3365, 0.6655, 0.6165], ["Si", 0.3405, 0.1713, 0.6144], ["Si", 0.5041, 0.502, 0.6147], ["Si", 0.6668, 0.833, 0.6161], ["Si", 0.4968, 0.9967, 0.6138], ["Si", 0.6695, 0.3355, 0.6155], ["Si", 0.8335, 0.6678, 0.6143], ["Si", 0.8387, 0.1666, 0.6156], ["C", 0.1675, 0.6673, 0.6032], ["C", 0.3342, 0.002, 0.6], ["C", 0.1689, 0.1678, 0.6031], ["C", 0.3359, 0.4999, 0.6015], ["C", 0.5011, 0.8325, 0.6012], ["C", 0.504, 0.3358, 0.6005], ["C", 0.668, 0.6685, 0.6009], ["C", 0.8336, 0.9988, 0.6015], ["C", 0.6683, 0.1663, 0.6027], ["C", 0.8345, 0.5008, 0.601], ["C", 0.9997, 0.8339, 0.601], ["C", 0.0012, 0.3335, 0.6005], ["Si", 0.1668, 0.667, 0.5596], ["Si", 0.3332, 0.0006, 0.5582], ["Si", 0.1669, 0.1672, 0.5596], ["Si", 0.3337, 0.5001, 0.5591], ["Si", 0.5005, 0.8331, 0.5589], ["Si", 0.5007, 0.3341, 0.5585], ["Si", 0.6668, 0.6677, 0.5587], ["Si", 0.8331, 0.9998, 0.5591], ["Si", 0.6673, 0.1672, 0.5593], ["Si", 0.8335, 0.5003, 0.5587], ["Si", 0.9998, 0.8339, 0.5587], ["Si", 0.0004, 0.3336, 0.5587], ["C", 0.1667, 0.5, 0.5446], ["C", 0.3333, 0.8333, 0.5446], ["C", 0.1667, 1.0, 0.5446], ["C", 0.3333, 0.3333, 0.5446], ["C", 0.5, 0.6667, 0.5446], ["C", 0.5, 0.1667, 0.5446], ["C", 0.6667, 0.5, 0.5446], ["C", 0.8333, 0.8333, 0.5446], ["C", 0.6667, 1.0, 0.5446], ["C", 0.8333, 0.3333, 0.5446], ["C", 0.0, 0.6667, 0.5446], ["C", 0.0, 0.1667, 0.5446], ["Si", 0.1667, 0.5, 0.5021], ["Si", 0.3333, 0.8333, 0.5021], ["Si", 0.1667, 1.0, 0.5021], ["Si", 0.3333, 0.3333, 0.5021], ["Si", 0.5, 0.6667, 0.5021], ["Si", 0.5, 0.1667, 0.5021], ["Si", 0.6667, 0.5, 0.5021], ["Si", 0.8333, 0.8333, 0.5021], ["Si", 0.6667, 1.0, 0.5021], ["Si", 0.8333, 0.3333, 0.5021], ["Si", 0.0, 0.6667, 0.5021], ["Si", 0.0, 0.1667, 0.5021], ["C", 0.1667, 0.6667, 0.488], ["C", 0.3333, 0.0, 0.488], ["C", 0.1667, 0.1667, 0.488], ["C", 0.3333, 0.5, 0.488], ["C", 0.5, 0.8333, 0.488], ["C", 0.5, 0.3333, 0.488], ["C", 0.6667, 0.6667, 0.488], ["C", 0.8333, 0.0, 0.488], ["C", 0.6667, 0.1667, 0.488], ["C", 0.8333, 0.5, 0.488], ["C", 0.0, 0.8333, 0.488], ["C", 0.0, 0.3333, 0.488], ["Si", 0.1667, 0.6667, 0.4456], ["Si", 0.3333, 0.0, 0.4456], ["Si", 0.1667, 0.1667, 0.4456], ["Si", 0.3333, 0.5, 0.4456], ["Si", 0.5, 0.8333, 0.4456], ["Si", 0.5, 0.3333, 0.4456], ["Si", 0.6667, 0.6667, 0.4456], ["Si", 0.8333, 0.0, 0.4456], ["Si", 0.6667, 0.1667, 0.4456], ["Si", 0.8333, 0.5, 0.4456], ["Si", 0.0, 0.8333, 0.4456], ["Si", 0.0, 0.3333, 0.4456], ["C", 1.0, 0.5, 0.4316], ["C", 0.1667, 0.8333, 0.4316], ["C", 0.0, 0.0, 0.4316], ["C", 0.1667, 0.3333, 0.4316], ["C", 0.3333, 0.6667, 0.4316], ["C", 0.3333, 0.1667, 0.4316], ["C", 0.5, 0.5, 0.4316], ["C", 0.6667, 0.8333, 0.4316], ["C", 0.5, 1.0, 0.4316], ["C", 0.6667, 0.3333, 0.4316], ["C", 0.8333, 0.6667, 0.4316], ["C", 0.8333, 0.1667, 0.4316], ["Si", 1.0, 0.5, 0.3891], ["Si", 0.1667, 0.8333, 0.3891], ["Si", 0.0, 0.0, 0.3891], ["Si", 0.1667, 0.3333, 0.3891], ["Si", 0.3333, 0.6667, 0.3891], ["Si", 0.3333, 0.1667, 0.3891], ["Si", 0.5, 0.5, 0.3891], ["Si", 0.6667, 0.8333, 0.3891], ["Si", 0.5, 1.0, 0.3891], ["Si", 0.6667, 0.3333, 0.3891], ["Si", 0.8333, 0.6667, 0.3891], ["Si", 0.8333, 0.1667, 0.3891], ["C", 0.1667, 0.6667, 0.3749], ["C", 0.3333, 0.0, 0.3749], ["C", 0.1667, 0.1667, 0.3749], ["C", 0.3333, 0.5, 0.3749], ["C", 0.5, 0.8333, 0.3749], ["C", 0.5, 0.3333, 0.3749], ["C", 0.6667, 0.6667, 0.3749], ["C", 0.8333, 0.0, 0.3749], ["C", 0.6667, 0.1667, 0.3749], ["C", 0.8333, 0.5, 0.3749], ["C", 0.0, 0.8333, 0.3749], ["C", 0.0, 0.3333, 0.3749], ["H", 0.1667, 0.6667, 0.3509], ["H", 0.3333, 0.0, 0.3509], ["H", 0.1667, 0.1667, 0.3509], ["H", 0.3333, 0.5, 0.3509], ["H", 0.5, 0.8333, 0.3509], ["H", 0.5, 0.3333, 0.3509], ["H", 0.6667, 0.6667, 0.3509], ["H", 0.8333, 0.0, 0.3509], ["H", 0.6667, 0.1667, 0.3509], ["H", 0.8333, 0.5, 0.3509], ["H", 0.0, 0.8333, 0.3509], ["H", 0.0, 0.3333, 0.3509], ["Si", 0.9949, 0.498, 0.0], ["Si", 0.1615, 0.8313, 0.9995], ["Si", 0.0007, 0.9993, 0.0014], ["Si", 0.1645, 0.3333, 0.0005], ["Si", 0.336, 0.6639, 0.9991], ["Si", 0.3286, 0.1624, 0.9987], ["Si", 0.495, 0.4952, 0.9979], ["Si", 0.6664, 0.8334, 0.0001], ["Si", 0.4952, 0.9947, 0.999], ["Si", 0.6669, 0.3292, 0.9987], ["Si", 0.8287, 0.6639, 0.0007], ["Si", 0.8309, 0.1638, 0.0006], ["C", 0.1662, 0.6649, 0.0117], ["C", 0.3298, 0.9962, 0.0133], ["C", 0.1651, 0.1665, 0.0144], ["C", 0.3321, 0.4987, 0.0145], ["C", 0.4989, 0.8305, 0.0139], ["C", 0.4986, 0.3297, 0.012], ["C", 0.6621, 0.6643, 0.013], ["C", 0.8332, 0.9986, 0.0139], ["C", 0.6631, 0.161, 0.0137], ["C", 0.8305, 0.4979, 0.0147], ["C", 0.9979, 0.8318, 0.0147], ["C", 0.9958, 0.3318, 0.0138], ["Si", 0.167, 0.6667, 0.0558], ["Si", 0.3326, 0.9994, 0.056], ["Si", 0.1668, 0.167, 0.0565], ["Si", 0.3337, 0.5004, 0.0564], ["Si", 0.4998, 0.8325, 0.0563], ["Si", 0.4999, 0.333, 0.0553], ["Si", 0.6651, 0.6661, 0.056], ["Si", 0.8332, 1.0, 0.0567], ["Si", 0.6659, 0.1658, 0.0561], ["Si", 0.8326, 0.4994, 0.0565], ["Si", 0.0002, 0.8336, 0.0567], ["Si", 0.9989, 0.3335, 0.0564], ["C", 0.1667, 0.5, 0.0705], ["C", 0.3333, 0.8333, 0.0705], ["C", 0.1667, 1.0, 0.0705], ["C", 0.3333, 0.3333, 0.0705], ["C", 0.5, 0.6667, 0.0705], ["C", 0.5, 0.1667, 0.0705], ["C", 0.6667, 0.5, 0.0705], ["C", 0.8333, 0.8333, 0.0705], ["C", 0.6667, 1.0, 0.0705], ["C", 0.8333, 0.3333, 0.0705], ["C", 0.0, 0.6667, 0.0705], ["C", 0.0, 0.1667, 0.0705], ["Si", 0.1667, 0.5, 0.113], ["Si", 0.3333, 0.8333, 0.113], ["Si", 0.1667, 1.0, 0.113], ["Si", 0.3333, 0.3333, 0.113], ["Si", 0.5, 0.6667, 0.113], ["Si", 0.5, 0.1667, 0.113], ["Si", 0.6667, 0.5, 0.113], ["Si", 0.8333, 0.8333, 0.113], ["Si", 0.6667, 1.0, 0.113], ["Si", 0.8333, 0.3333, 0.113], ["Si", 0.0, 0.6667, 0.113], ["Si", 0.0, 0.1667, 0.113], ["C", 0.1667, 0.6667, 0.1272], ["C", 0.3333, 0.0, 0.1272], ["C", 0.1667, 0.1667, 0.1272], ["C", 0.3333, 0.5, 0.1272], ["C", 0.5, 0.8333, 0.1272], ["C", 0.5, 0.3333, 0.1272], ["C", 0.6667, 0.6667, 0.1272], ["C", 0.8333, 0.0, 0.1272], ["C", 0.6667, 0.1667, 0.1272], ["C", 0.8333, 0.5, 0.1272], ["C", 0.0, 0.8333, 0.1272], ["C", 0.0, 0.3333, 0.1272], ["Si", 0.1667, 0.6667, 0.1696], ["Si", 0.3333, 0.0, 0.1696], ["Si", 0.1667, 0.1667, 0.1696], ["Si", 0.3333, 0.5, 0.1696], ["Si", 0.5, 0.8333, 0.1696], ["Si", 0.5, 0.3333, 0.1696], ["Si", 0.6667, 0.6667, 0.1696], ["Si", 0.8333, 0.0, 0.1696], ["Si", 0.6667, 0.1667, 0.1696], ["Si", 0.8333, 0.5, 0.1696], ["Si", 0.0, 0.8333, 0.1696], ["Si", 0.0, 0.3333, 0.1696], ["C", 1.0, 0.5, 0.1836], ["C", 0.1667, 0.8333, 0.1836], ["C", 0.0, 0.0, 0.1836], ["C", 0.1667, 0.3333, 0.1836], ["C", 0.3333, 0.6667, 0.1836], ["C", 0.3333, 0.1667, 0.1836], ["C", 0.5, 0.5, 0.1836], ["C", 0.6667, 0.8333, 0.1836], ["C", 0.5, 1.0, 0.1836], ["C", 0.6667, 0.3333, 0.1836], ["C", 0.8333, 0.6667, 0.1836], ["C", 0.8333, 0.1667, 0.1836], ["Si", 1.0, 0.5, 0.2261], ["Si", 0.1667, 0.8333, 0.2261], ["Si", 0.0, 0.0, 0.2261], ["Si", 0.1667, 0.3333, 0.2261], ["Si", 0.3333, 0.6667, 0.2261], ["Si", 0.3333, 0.1667, 0.2261], ["Si", 0.5, 0.5, 0.2261], ["Si", 0.6667, 0.8333, 0.2261], ["Si", 0.5, 1.0, 0.2261], ["Si", 0.6667, 0.3333, 0.2261], ["Si", 0.8333, 0.6667, 0.2261], ["Si", 0.8333, 0.1667, 0.2261], ["C", 0.1667, 0.6667, 0.2402], ["C", 0.3333, 0.0, 0.2402], ["C", 0.1667, 0.1667, 0.2402], ["C", 0.3333, 0.5, 0.2402], ["C", 0.5, 0.8333, 0.2402], ["C", 0.5, 0.3333, 0.2402], ["C", 0.6667, 0.6667, 0.2402], ["C", 0.8333, 0.0, 0.2402], ["C", 0.6667, 0.1667, 0.2402], ["C", 0.8333, 0.5, 0.2402], ["C", 0.0, 0.8333, 0.2402], ["C", 0.0, 0.3333, 0.2402], ["H", 0.1667, 0.6667, 0.2643], ["H", 0.3333, 0.0, 0.2643], ["H", 0.1667, 0.1667, 0.2643], ["H", 0.3333, 0.5, 0.2643], ["H", 0.5, 0.8333, 0.2643], ["H", 0.5, 0.3333, 0.2643], ["H", 0.6667, 0.6667, 0.2643], ["H", 0.8333, 0.0, 0.2643], ["H", 0.6667, 0.1667, 0.2643], ["H", 0.8333, 0.5, 0.2643], ["H", 0.0, 0.8333, 0.2643], ["H", 0.0, 0.3333, 0.2643], ["O", 0.8225, 0.6677, 0.8076], ["Al", 0.9697, 0.6559, 0.946], ["O", 0.4129, 0.301, 0.7057], ["O", 0.3457, 0.4825, 0.7504], ["Al", 0.5482, 0.1946, 0.8381], ["Al", 0.6763, 0.6815, 0.6792], ["O", 0.2989, 0.001, 0.7517], ["O", 0.7531, 0.0034, 0.8576], ["O", 0.8105, 0.0907, 0.7529], ["O", 0.3497, 0.6644, 0.6523], ["O", 0.0803, 0.4314, 0.8651], ["Al", 0.2724, 0.9844, 0.7919], ["O", 0.0045, 0.6918, 0.6933], ["Al", 0.0595, 0.4041, 0.8012], ["Al", 0.5253, 0.4723, 0.8543], ["O", 0.9986, 0.5343, 0.8032], ["O", 0.6742, 0.3549, 0.653], ["O", 0.9187, 0.6357, 0.9095], ["Si", 0.204, 0.3945, 0.8753], ["O", 0.3018, 0.1372, 0.9631], ["Al", 0.2431, 0.3073, 0.77], ["O", 0.5397, 0.8631, 0.9071], ["O", 0.2118, 0.0305, 0.8417], ["O", 0.3596, 0.6648, 0.9607], ["O", 0.976, 0.1941, 0.7011], ["Al", 0.0234, 0.3474, 0.6758], ["O", 0.9796, 0.4995, 0.9618], ["Al", 0.5049, 0.8392, 0.9441], ["Al", 0.4812, 0.4623, 0.7303], ["Al", 0.369, 0.8961, 0.7341], ["Al", 0.0506, 0.5859, 0.7179], ["O", 0.9837, 0.9868, 0.6533], ["O", 0.0774, 0.3378, 0.766], ["O", 0.5003, 0.3037, 0.8571], ["O", 0.9479, 0.2418, 0.82], ["O", 0.841, 0.1625, 0.9621], ["O", 0.356, 0.4817, 0.8556], ["Al", 0.522, 0.3569, 0.6725], ["Al", 0.7678, 0.4733, 0.7335], ["Al", 0.8318, 0.5125, 0.8169], ["O", 0.5023, 0.6012, 0.7018], ["O", 0.4441, 0.1265, 0.8029], ["O", 0.8606, 0.1662, 0.652], ["Al", 0.6594, 0.9293, 0.7756], ["Al", 0.1416, 0.9043, 0.8733], ["Al", 0.8986, 0.3857, 0.8724], ["O", 0.5458, 0.5627, 0.8181], ["O", 0.2138, 0.238, 0.807], ["O", 0.9352, 0.8149, 0.8685], ["O", 0.4801, 0.0123, 0.8546], ["O", 0.2227, 0.701, 0.7505], ["O", 0.5075, 0.7312, 0.7822], ["O", 0.1606, 0.3514, 0.6524], ["O", 0.6914, 0.5114, 0.6975], ["Al", 0.9908, 0.1876, 0.7404], ["Al", 0.6826, 0.1207, 0.7329], ["O", 0.9707, 0.0044, 0.8313], ["O", 0.6612, 0.2764, 0.7454], ["Al", 0.1588, 0.9987, 0.9443], ["O", 0.4741, 0.4912, 0.9619], ["O", 0.1315, 0.8228, 0.9613], ["O", 0.4043, 0.2894, 0.7605], ["O", 0.7458, 0.2424, 0.8492], ["Al", 0.3293, 0.8397, 0.8404], ["Al", 0.4136, 0.6154, 0.8242], ["O", 0.4855, 0.9709, 0.9631], ["Al", 0.5193, 0.9354, 0.6835], ["Al", 0.0096, 0.8599, 0.681], ["Al", 0.2777, 0.1318, 0.7279], ["Al", 0.8476, 0.0044, 0.9448], ["O", 0.8297, 0.6642, 0.6517], ["O", 0.2605, 0.4369, 0.909], ["O", 0.4675, 0.9814, 0.6501], ["O", 0.2666, 0.8202, 0.8031], ["O", 0.6901, 0.3213, 0.9631], ["O", 0.139, 0.2192, 0.8662], ["Al", 0.0866, 0.7001, 0.7796], ["Al", 0.8329, 0.3197, 0.9449], ["O", 0.947, 0.5959, 0.7504], ["Si", 0.147, 0.1381, 0.8356], ["O", 0.6923, 0.0328, 0.698], ["O", 0.9975, 0.9982, 0.9633], ["O", 0.0754, 0.8687, 0.7872], ["O", 0.4337, 0.0284, 0.7021], ["Al", 0.8488, 0.0224, 0.6791], ["O", 0.156, 0.9828, 0.9071], ["O", 0.8761, 0.9917, 0.9082], ["O", 0.1904, 0.7794, 0.8655], ["O", 0.4488, 0.7676, 0.8455], ["O", 0.774, 0.8474, 0.7829], ["O", 0.3765, 0.1838, 0.6516], ["O", 0.1667, 0.3486, 0.9646], ["O", 0.8526, 0.3249, 0.9079], ["Al", 0.3426, 0.6122, 0.6894], ["O", 0.6725, 0.363, 0.8057], ["O", 0.6759, 0.8621, 0.9622], ["O", 0.1534, 0.5084, 0.7003], ["O", 0.5264, 0.5035, 0.6515], ["O", 0.3971, 0.7841, 0.7055], ["O", 0.6733, 0.5989, 0.8764], ["Al", 0.9226, 0.8607, 0.8031], ["O", 0.9711, 0.4707, 0.6521], ["Al", 0.5463, 0.2694, 0.7768], ["Al", 0.6609, 0.6498, 0.7865], ["Al", 0.3309, 0.6246, 0.7669], ["Si", 0.8397, 0.6413, 0.8794], ["O", 0.8368, 0.8463, 0.6958], ["Al", 0.5625, 0.9157, 0.8705], ["Si", 0.7867, 0.1321, 0.8308], ["O", 0.2515, 0.5379, 0.8025], ["O", 0.1781, 0.0059, 0.6979], ["O", 0.8346, 0.6655, 0.9648], ["O", 0.8641, 0.5273, 0.8571], ["O", 0.1387, 0.156, 0.7452], ["O", 0.6711, 0.0381, 0.8063], ["Al", 0.3142, 0.0161, 0.6721], ["Al", 0.8886, 0.9613, 0.8713], ["O", 0.8753, 0.4244, 0.7063], ["Al", 0.8503, 0.5213, 0.6741], ["Al", 0.3183, 0.4763, 0.9452], ["O", 0.1691, 0.8735, 0.651], ["O", 0.6462, 0.5372, 0.7543], ["O", 0.5403, 0.9658, 0.7518], ["O", 0.6669, 0.8278, 0.6537]]}, "definitions": "The barrier for holes is the channel's valence edge less the insulator's, and that for electrons is the insulator's conduction edge less the channel's. By our own rule, the glass's valence edge passes over one filled level for every 20 anions, which in oxides usually puts it 0.2 to 0.7 eV under the highest, and with nitrogen can put it further. Its conduction edge passes over up to as many empty levels that are spread over fewer than ten atoms.", "run_times": ["r²SCAN and HSE06 on the channel's crystal (8 atoms): 8 s on 16 vCPUs (Intel Xeon).", "melt, quench and vibrations of the glass with PET-MAD, 6 runs (125 atoms): 2,697 to 4,099 s each on 4 vCPUs (AMD EPYC).", "r²SCAN relaxation of the glass in the DFT code, 6 runs (125 atoms): 99 to 333 s each on 16 vCPUs (AMD EPYC, Intel Xeon).", "levels of the glass in the DFT code, once with HSE06 and twice with dielectric-dependent PBE0, 6 runs (125 atoms): 133 to 356 s each on 16 vCPUs (AMD EPYC, Intel Xeon).", "melt and quench of the insulator on the channel with PET-MAD, 10 runs (292 atoms): 737 to 6,252 s each on 16 vCPUs (AMD EPYC, Intel Xeon).", "r²SCAN relaxation of the stack in the DFT code, 10 runs (388 atoms): 120 to 407 s each on 16 vCPUs (AMD EPYC, Intel Xeon)."]}